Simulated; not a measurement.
{"series": "Trapped holes in amorphous In–Ga oxide (In:Ga = 1:1)", "what_changes": "the site", "about": "These values are gathered from the members' own records, and the series may have further members that aren't given here. A pair of members is compared in the methods that have both. The methods disagree on it if two put it in opposite orders, each by more than any stated margin, and it's otherwise too close to tell if one is within that margin. Signs are counted likewise. A percentage is null where the mean size is within the margin. Agreement between methods doesn't show that they're right.", "quantities": [{"quantity": "the level (+2/0) from the conduction edge, in eV", "methods_and_checks": ["Plane-wave PAW DFT in our DFT code, in periodic amorphous cells of about 72 metal atoms that a learned potential quenched and r²SCAN relaxed. r²SCAN found the structures, and the hybrids are single points there. DD-PBE0 has 1/ε∞ of exact exchange, and HISS is a double range-separated hybrid. Each site is an O that was chosen for having the largest share of its cell's highest filled level in r²SCAN. \"HSE06, relaxed\" is no single point, but has each structure converged again in HSE06. At each charge DFT relaxed starting structures about the site. Where a first round of those gave a form of the wanted sort, with an even number of electrons, a learned potential proposed more. The lowest form of that sort was taken, which needn't be the lowest in the cell. Where hops were searched, it then settled, step by step, into any lower minimum that it reaches with its charge kept, either over less than 0.2 eV or, if that minimum is no hop away, by a way no higher than its lowest hop. The film wasn't annealed about it. No atom comes or goes, and charge 0 is the perfect film. At +2 two O are bonded, as a peroxide. The first starts lay within about 3.5 Å of the chosen O, and were followed wherever they relaxed to. At +1 one hole is trapped, within 4.2 Å of the chosen O, and may lie on other atoms. A single hole counts as trapped if two atoms have at least 0.45 of its spin in r²SCAN, by Hirshfeld's moments. r²SCAN tends to spread a hole, and to distort the film too little about it. It may find none where a hybrid would, and the hybrids' single points may bind one too weakly. That, or a missed form, would make the correlation energy U too low. So a hole was also relaxed in HSE06 directly, with the metals pushed back from one O near the defect, and the spin set there. It began from r²SCAN's lowest minimum, or from the form with no hole, and r²SCAN's starts may include its result. In \"HSE06, relaxed\", levels and comparisons between sites take the lower of the two forms, unless that hole went over 4.2 Å away. Where it's over 0.1 eV the lower, those comparisons leave out the other methods' values that involve this charge, as a film's means always do. They leave out those values in every method where HSE06's hole didn't stay at the defect, and r²SCAN's lies over 0.2 eV above one that spread or went elsewhere. A formation energy has the Fermi level at the same method's conduction edge and has Kumagai and Oba's correction for a charge's images. A level (q/q′) is the Fermi level at which those charges' lowest forms tie. Unless they say otherwise, levels are counted from the same method's conduction edge in the perfect cell, with its atoms at rest, so a positive one is in the band. The valence edge is that cell's highest filled level, and a level under it means that the holes would rather be in the band. Two charges' forms may lie at different places, and what is calculated from both then includes the energy of that move. A site that has no such form, as one that traps nothing, has no value. At 30 sites of ten such defects in three compositions, r²SCAN's search was repeated with up to twice the starts and other random shakes. Of their 55 forms, 51 kept their energy within 0.05 eV. The other four differed by 0.3 to 0.5 eV (20 to 35% of r²SCAN's mean gap), two each way, so a search can miss a lower form. In cells four times as large, relaxed again in r²SCAN at the lower cutoff and with no new search, 55 formation energies moved by 0.13 eV, and 39 levels by 0.12 (root mean squares; both about 9% of that gap). Those of charged added O, of two holes and of two trapped electrons moved by up to 0.5. One lone hole spread further there. At the same structures, 16 r²SCAN levels differed in VASP by 0.04 eV, and 47 formation energies by 0.08 (root mean squares; 3 and 6% of that gap). From each method's conduction edge, 27 two-electron levels of added O, and of N, F or Cl in an O's place, lay on average 0.60 eV higher in r²SCAN than in the RPA with G₀W₀'s edge, and 0.42 higher in HSE06 (20 and 14% of G₀W₀'s gap). DD-PBE0's and HISS's differed from the RPA's by 2 and 4% of it (root mean squares). No energy or level of this defect in an amorphous film was compared with a measurement, so those and their trends with composition are unchecked. We found no sound measured energy of a peroxide of In, Ga or Zn. In crystals, the enthalpies of making Li₂O₂, SrO₂ and BaO₂ from their metals' oxides and O₂ were compared with measured ones, at 298 K and with r²SCAN's harmonic modes. HSE06's were too high by 0.29 eV for each added O (a root mean square; 49% of their size), which misses our bar of 0.2 eV, DD-PBE0's by 49%, HISS's by 41% and r²SCAN's by 27%. HSE06's changes between metals were off by 17% of the measured changes, within our bar of 50%. In crystalline β-Ga₂O₃ a spin resonance is put down to a hole that traps itself on one O, though that is disputed. r²SCAN's search found none there, which is a miss. HSE06's direct relaxation was added after that, and so doesn't count, but traps one, with its level 0.14 eV (3% of the gap) over the valence edge. HSE06's gap of amorphous InGaZnO₄ is 21% under measured ones, and DD-PBE0's and HISS's are 8 to 9% over."], "members": [{"member": "cell 1, site 165", "note": "Its defect led to a lower form of the cell.", "r²SCAN": -0.96, "HSE06": -1.14, "DD-PBE0": -1.56, "HISS": -1.64, "HSE06, relaxed": -1.18}, {"member": "cell 2, site 151", "r²SCAN": -1.3, "HSE06": -1.36, "DD-PBE0": -1.75, "HISS": -1.7, "HSE06, relaxed": -1.41}, {"member": "cell 3, site 175", "r²SCAN": -1.69, "HSE06": -1.87, "DD-PBE0": -2.29, "HISS": -2.39, "HSE06, relaxed": -1.91}, {"member": "cell 4, site 82", "r²SCAN": -1.24, "HSE06": -1.51, "DD-PBE0": -1.92, "HISS": -2.03, "HSE06, relaxed": -1.54}, {"member": "cell 5, site 80", "r²SCAN": -1.39, "HSE06": -1.59, "DD-PBE0": -2.01, "HISS": -2.15, "HSE06, relaxed": -1.61}, {"member": "cell 6, site 101", "r²SCAN": -1.77, "HSE06": -1.94, "DD-PBE0": -2.35, "HISS": -2.42, "HSE06, relaxed": -1.98}, {"member": "cell 7, site 107", "r²SCAN": -1.47, "HSE06": -1.66, "DD-PBE0": -2.07, "HISS": -2.13, "HSE06, relaxed": -1.67}, {"member": "cell 8, site 123", "r²SCAN": -1.5, "HSE06": -1.69, "DD-PBE0": -2.11, "HISS": -2.23, "HSE06, relaxed": -1.72}], "agreement": {"margin": 0.05, "all methods": {"on_each_member's_sign": {"agree": 8, "disagree": 0}, "on_each_pair's_order": {"agree": 24, "disagree": 1, "too_close_to_tell": 3}}, "HSE06 against r²SCAN": {"on_each_member's_sign": {"agree": 8, "disagree": 0}, "on_each_pair's_order": {"agree": 26, "disagree": 1, "too_close_to_tell": 1}, "mean_difference": -0.18, "mean_absolute_difference_as_percent_of_the_mean_size": 12.7, "mean_absolute_difference_in_changes_between_members_as_percent_of_their_mean_size": 19.3}, "DD-PBE0 against r²SCAN": {"on_each_member's_sign": {"agree": 8, "disagree": 0}, "on_each_pair's_order": {"agree": 26, "disagree": 1, "too_close_to_tell": 1}, "mean_difference": -0.593, "mean_absolute_difference_as_percent_of_the_mean_size": 41.9, "mean_absolute_difference_in_changes_between_members_as_percent_of_their_mean_size": 21.4}, "HISS against r²SCAN": {"on_each_member's_sign": {"agree": 8, "disagree": 0}, "on_each_pair's_order": {"agree": 24, "disagree": 1, "too_close_to_tell": 3}, "mean_difference": -0.671, "mean_absolute_difference_as_percent_of_the_mean_size": 47.4, "mean_absolute_difference_in_changes_between_members_as_percent_of_their_mean_size": 40.8}, "HSE06, relaxed against r²SCAN": {"on_each_member's_sign": {"agree": 8, "disagree": 0}, "on_each_pair's_order": {"agree": 26, "disagree": 1, "too_close_to_tell": 1}, "mean_difference": -0.212, "mean_absolute_difference_as_percent_of_the_mean_size": 15.0, "mean_absolute_difference_in_changes_between_members_as_percent_of_their_mean_size": 17.0}}}, {"quantity": "the level (+2/+1) from the conduction edge, in eV", "methods_and_checks": ["Plane-wave PAW DFT in our DFT code, in periodic amorphous cells of about 72 metal atoms that a learned potential quenched and r²SCAN relaxed. r²SCAN found the structures, and the hybrids are single points there. DD-PBE0 has 1/ε∞ of exact exchange, and HISS is a double range-separated hybrid. Each site is an O that was chosen for having the largest share of its cell's highest filled level in r²SCAN. \"HSE06, relaxed\" is no single point, but has each structure converged again in HSE06. At each charge DFT relaxed starting structures about the site. Where a first round of those gave a form of the wanted sort, with an even number of electrons, a learned potential proposed more. The lowest form of that sort was taken, which needn't be the lowest in the cell. Where hops were searched, it then settled, step by step, into any lower minimum that it reaches with its charge kept, either over less than 0.2 eV or, if that minimum is no hop away, by a way no higher than its lowest hop. The film wasn't annealed about it. No atom comes or goes, and charge 0 is the perfect film. At +2 two O are bonded, as a peroxide. The first starts lay within about 3.5 Å of the chosen O, and were followed wherever they relaxed to. At +1 one hole is trapped, within 4.2 Å of the chosen O, and may lie on other atoms. A single hole counts as trapped if two atoms have at least 0.45 of its spin in r²SCAN, by Hirshfeld's moments. r²SCAN tends to spread a hole, and to distort the film too little about it. It may find none where a hybrid would, and the hybrids' single points may bind one too weakly. That, or a missed form, would make the correlation energy U too low. So a hole was also relaxed in HSE06 directly, with the metals pushed back from one O near the defect, and the spin set there. It began from r²SCAN's lowest minimum, or from the form with no hole, and r²SCAN's starts may include its result. In \"HSE06, relaxed\", levels and comparisons between sites take the lower of the two forms, unless that hole went over 4.2 Å away. Where it's over 0.1 eV the lower, those comparisons leave out the other methods' values that involve this charge, as a film's means always do. They leave out those values in every method where HSE06's hole didn't stay at the defect, and r²SCAN's lies over 0.2 eV above one that spread or went elsewhere. A formation energy has the Fermi level at the same method's conduction edge and has Kumagai and Oba's correction for a charge's images. A level (q/q′) is the Fermi level at which those charges' lowest forms tie. Unless they say otherwise, levels are counted from the same method's conduction edge in the perfect cell, with its atoms at rest, so a positive one is in the band. The valence edge is that cell's highest filled level, and a level under it means that the holes would rather be in the band. Two charges' forms may lie at different places, and what is calculated from both then includes the energy of that move. A site that has no such form, as one that traps nothing, has no value. At 30 sites of ten such defects in three compositions, r²SCAN's search was repeated with up to twice the starts and other random shakes. Of their 55 forms, 51 kept their energy within 0.05 eV. The other four differed by 0.3 to 0.5 eV (20 to 35% of r²SCAN's mean gap), two each way, so a search can miss a lower form. In cells four times as large, relaxed again in r²SCAN at the lower cutoff and with no new search, 55 formation energies moved by 0.13 eV, and 39 levels by 0.12 (root mean squares; both about 9% of that gap). Those of charged added O, of two holes and of two trapped electrons moved by up to 0.5. One lone hole spread further there. At the same structures, 16 r²SCAN levels differed in VASP by 0.04 eV, and 47 formation energies by 0.08 (root mean squares; 3 and 6% of that gap). From each method's conduction edge, 27 two-electron levels of added O, and of N, F or Cl in an O's place, lay on average 0.60 eV higher in r²SCAN than in the RPA with G₀W₀'s edge, and 0.42 higher in HSE06 (20 and 14% of G₀W₀'s gap). DD-PBE0's and HISS's differed from the RPA's by 2 and 4% of it (root mean squares). No energy or level of this defect in an amorphous film was compared with a measurement, so those and their trends with composition are unchecked. We found no sound measured energy of a peroxide of In, Ga or Zn. In crystals, the enthalpies of making Li₂O₂, SrO₂ and BaO₂ from their metals' oxides and O₂ were compared with measured ones, at 298 K and with r²SCAN's harmonic modes. HSE06's were too high by 0.29 eV for each added O (a root mean square; 49% of their size), which misses our bar of 0.2 eV, DD-PBE0's by 49%, HISS's by 41% and r²SCAN's by 27%. HSE06's changes between metals were off by 17% of the measured changes, within our bar of 50%. In crystalline β-Ga₂O₃ a spin resonance is put down to a hole that traps itself on one O, though that is disputed. r²SCAN's search found none there, which is a miss. HSE06's direct relaxation was added after that, and so doesn't count, but traps one, with its level 0.14 eV (3% of the gap) over the valence edge. HSE06's gap of amorphous InGaZnO₄ is 21% under measured ones, and DD-PBE0's and HISS's are 8 to 9% over."], "members": [{"member": "cell 1, site 165", "note": "Its defect led to a lower form of the cell.", "r²SCAN": -0.78, "HSE06": -0.76, "DD-PBE0": -1.16, "HISS": -1.16, "HSE06, relaxed": -0.78}, {"member": "cell 2, site 151", "r²SCAN": -0.98, "HSE06": -0.73, "DD-PBE0": -1.09, "HISS": -0.9, "HSE06, relaxed": -0.83}, {"member": "cell 3, site 175", "r²SCAN": -1.62, "HSE06": -1.62, "DD-PBE0": -2.03, "HISS": -2.1, "HSE06, relaxed": -1.66}, {"member": "cell 4, site 82", "r²SCAN": -1.06, "HSE06": -1.25, "DD-PBE0": -1.67, "HISS": -1.86, "HSE06, relaxed": -1.28}, {"member": "cell 5, site 80", "r²SCAN": -1.39, "HSE06": -1.48, "DD-PBE0": -1.92, "HISS": -2.13, "HSE06, relaxed": -1.51}, {"member": "cell 6, site 101", "r²SCAN": -1.75, "HSE06": -1.81, "DD-PBE0": -2.25, "HISS": -2.41, "HSE06, relaxed": -1.86}, {"member": "cell 7, site 107", "r²SCAN": -1.32, "HSE06": -1.31, "DD-PBE0": -1.73, "HISS": -1.78, "HSE06, relaxed": -1.34}, {"member": "cell 8, site 123", "r²SCAN": -1.66, "HSE06": -1.64, "DD-PBE0": -2.05, "HISS": -2.12, "HSE06, relaxed": -1.66}], "agreement": {"margin": 0.05, "all methods": {"on_each_member's_sign": {"agree": 8, "disagree": 0}, "on_each_pair's_order": {"agree": 23, "disagree": 2, "too_close_to_tell": 3}}, "HSE06 against r²SCAN": {"on_each_member's_sign": {"agree": 8, "disagree": 0}, "on_each_pair's_order": {"agree": 26, "disagree": 0, "too_close_to_tell": 2}, "mean_difference": -0.005, "mean_absolute_difference_as_percent_of_the_mean_size": 6.1, "mean_absolute_difference_in_changes_between_members_as_percent_of_their_mean_size": 32.5}, "DD-PBE0 against r²SCAN": {"on_each_member's_sign": {"agree": 8, "disagree": 0}, "on_each_pair's_order": {"agree": 26, "disagree": 1, "too_close_to_tell": 1}, "mean_difference": -0.417, "mean_absolute_difference_as_percent_of_the_mean_size": 31.6, "mean_absolute_difference_in_changes_between_members_as_percent_of_their_mean_size": 38.4}, "HISS against r²SCAN": {"on_each_member's_sign": {"agree": 8, "disagree": 0}, "on_each_pair's_order": {"agree": 23, "disagree": 2, "too_close_to_tell": 3}, "mean_difference": -0.488, "mean_absolute_difference_as_percent_of_the_mean_size": 38.4, "mean_absolute_difference_in_changes_between_members_as_percent_of_their_mean_size": 71.9}, "HSE06, relaxed against r²SCAN": {"on_each_member's_sign": {"agree": 8, "disagree": 0}, "on_each_pair's_order": {"agree": 26, "disagree": 0, "too_close_to_tell": 2}, "mean_difference": -0.045, "mean_absolute_difference_as_percent_of_the_mean_size": 6.2, "mean_absolute_difference_in_changes_between_members_as_percent_of_their_mean_size": 29.6}}}, {"quantity": "the level (+1/0) from the conduction edge, in eV", "methods_and_checks": ["Plane-wave PAW DFT in our DFT code, in periodic amorphous cells of about 72 metal atoms that a learned potential quenched and r²SCAN relaxed. r²SCAN found the structures, and the hybrids are single points there. DD-PBE0 has 1/ε∞ of exact exchange, and HISS is a double range-separated hybrid. Each site is an O that was chosen for having the largest share of its cell's highest filled level in r²SCAN. \"HSE06, relaxed\" is no single point, but has each structure converged again in HSE06. At each charge DFT relaxed starting structures about the site. Where a first round of those gave a form of the wanted sort, with an even number of electrons, a learned potential proposed more. The lowest form of that sort was taken, which needn't be the lowest in the cell. Where hops were searched, it then settled, step by step, into any lower minimum that it reaches with its charge kept, either over less than 0.2 eV or, if that minimum is no hop away, by a way no higher than its lowest hop. The film wasn't annealed about it. No atom comes or goes, and charge 0 is the perfect film. At +2 two O are bonded, as a peroxide. The first starts lay within about 3.5 Å of the chosen O, and were followed wherever they relaxed to. At +1 one hole is trapped, within 4.2 Å of the chosen O, and may lie on other atoms. A single hole counts as trapped if two atoms have at least 0.45 of its spin in r²SCAN, by Hirshfeld's moments. r²SCAN tends to spread a hole, and to distort the film too little about it. It may find none where a hybrid would, and the hybrids' single points may bind one too weakly. That, or a missed form, would make the correlation energy U too low. So a hole was also relaxed in HSE06 directly, with the metals pushed back from one O near the defect, and the spin set there. It began from r²SCAN's lowest minimum, or from the form with no hole, and r²SCAN's starts may include its result. In \"HSE06, relaxed\", levels and comparisons between sites take the lower of the two forms, unless that hole went over 4.2 Å away. Where it's over 0.1 eV the lower, those comparisons leave out the other methods' values that involve this charge, as a film's means always do. They leave out those values in every method where HSE06's hole didn't stay at the defect, and r²SCAN's lies over 0.2 eV above one that spread or went elsewhere. A formation energy has the Fermi level at the same method's conduction edge and has Kumagai and Oba's correction for a charge's images. A level (q/q′) is the Fermi level at which those charges' lowest forms tie. Unless they say otherwise, levels are counted from the same method's conduction edge in the perfect cell, with its atoms at rest, so a positive one is in the band. The valence edge is that cell's highest filled level, and a level under it means that the holes would rather be in the band. Two charges' forms may lie at different places, and what is calculated from both then includes the energy of that move. A site that has no such form, as one that traps nothing, has no value. At 30 sites of ten such defects in three compositions, r²SCAN's search was repeated with up to twice the starts and other random shakes. Of their 55 forms, 51 kept their energy within 0.05 eV. The other four differed by 0.3 to 0.5 eV (20 to 35% of r²SCAN's mean gap), two each way, so a search can miss a lower form. In cells four times as large, relaxed again in r²SCAN at the lower cutoff and with no new search, 55 formation energies moved by 0.13 eV, and 39 levels by 0.12 (root mean squares; both about 9% of that gap). Those of charged added O, of two holes and of two trapped electrons moved by up to 0.5. One lone hole spread further there. At the same structures, 16 r²SCAN levels differed in VASP by 0.04 eV, and 47 formation energies by 0.08 (root mean squares; 3 and 6% of that gap). From each method's conduction edge, 27 two-electron levels of added O, and of N, F or Cl in an O's place, lay on average 0.60 eV higher in r²SCAN than in the RPA with G₀W₀'s edge, and 0.42 higher in HSE06 (20 and 14% of G₀W₀'s gap). DD-PBE0's and HISS's differed from the RPA's by 2 and 4% of it (root mean squares). No energy or level of this defect in an amorphous film was compared with a measurement, so those and their trends with composition are unchecked. We found no sound measured energy of a peroxide of In, Ga or Zn. In crystals, the enthalpies of making Li₂O₂, SrO₂ and BaO₂ from their metals' oxides and O₂ were compared with measured ones, at 298 K and with r²SCAN's harmonic modes. HSE06's were too high by 0.29 eV for each added O (a root mean square; 49% of their size), which misses our bar of 0.2 eV, DD-PBE0's by 49%, HISS's by 41% and r²SCAN's by 27%. HSE06's changes between metals were off by 17% of the measured changes, within our bar of 50%. In crystalline β-Ga₂O₃ a spin resonance is put down to a hole that traps itself on one O, though that is disputed. r²SCAN's search found none there, which is a miss. HSE06's direct relaxation was added after that, and so doesn't count, but traps one, with its level 0.14 eV (3% of the gap) over the valence edge. HSE06's gap of amorphous InGaZnO₄ is 21% under measured ones, and DD-PBE0's and HISS's are 8 to 9% over."], "members": [{"member": "cell 1, site 165", "note": "Its defect led to a lower form of the cell.", "r²SCAN": -1.14, "HSE06": -1.53, "DD-PBE0": -1.96, "HISS": -2.11, "HSE06, relaxed": -1.58}, {"member": "cell 2, site 151", "r²SCAN": -1.63, "HSE06": -1.98, "DD-PBE0": -2.4, "HISS": -2.5, "HSE06, relaxed": -1.99}, {"member": "cell 3, site 175", "r²SCAN": -1.75, "HSE06": -2.13, "DD-PBE0": -2.56, "HISS": -2.68, "HSE06, relaxed": -2.16}, {"member": "cell 4, site 82", "r²SCAN": -1.43, "HSE06": -1.77, "DD-PBE0": -2.17, "HISS": -2.21, "HSE06, relaxed": -1.8}, {"member": "cell 5, site 80", "r²SCAN": -1.4, "HSE06": -1.7, "DD-PBE0": -2.11, "HISS": -2.16, "HSE06, relaxed": -1.71}, {"member": "cell 6, site 101", "r²SCAN": -1.79, "HSE06": -2.07, "DD-PBE0": -2.46, "HISS": -2.42, "HSE06, relaxed": -2.1}, {"member": "cell 7, site 107", "r²SCAN": -1.63, "HSE06": -2.01, "DD-PBE0": -2.42, "HISS": -2.48, "HSE06, relaxed": -2.01}, {"member": "cell 8, site 123", "r²SCAN": -1.34, "HSE06": -1.73, "DD-PBE0": -2.16, "HISS": -2.33, "HSE06, relaxed": -1.77}], "agreement": {"margin": 0.05, "all methods": {"on_each_member's_sign": {"agree": 8, "disagree": 0}, "on_each_pair's_order": {"agree": 20, "disagree": 4, "too_close_to_tell": 4}}, "HSE06 against r²SCAN": {"on_each_member's_sign": {"agree": 8, "disagree": 0}, "on_each_pair's_order": {"agree": 23, "disagree": 0, "too_close_to_tell": 5}, "mean_difference": -0.351, "mean_absolute_difference_as_percent_of_the_mean_size": 23.2, "mean_absolute_difference_in_changes_between_members_as_percent_of_their_mean_size": 18.3}, "DD-PBE0 against r²SCAN": {"on_each_member's_sign": {"agree": 8, "disagree": 0}, "on_each_pair's_order": {"agree": 22, "disagree": 0, "too_close_to_tell": 6}, "mean_difference": -0.766, "mean_absolute_difference_as_percent_of_the_mean_size": 50.6, "mean_absolute_difference_in_changes_between_members_as_percent_of_their_mean_size": 24.4}, "HISS against r²SCAN": {"on_each_member's_sign": {"agree": 8, "disagree": 0}, "on_each_pair's_order": {"agree": 20, "disagree": 4, "too_close_to_tell": 4}, "mean_difference": -0.848, "mean_absolute_difference_as_percent_of_the_mean_size": 56.0, "mean_absolute_difference_in_changes_between_members_as_percent_of_their_mean_size": 53.9}, "HSE06, relaxed against r²SCAN": {"on_each_member's_sign": {"agree": 8, "disagree": 0}, "on_each_pair's_order": {"agree": 23, "disagree": 1, "too_close_to_tell": 4}, "mean_difference": -0.376, "mean_absolute_difference_as_percent_of_the_mean_size": 24.9, "mean_absolute_difference_in_changes_between_members_as_percent_of_their_mean_size": 22.3}}}, {"quantity": "the level (+2/0) over the valence edge, in eV", "methods_and_checks": ["Plane-wave PAW DFT in our DFT code, in periodic amorphous cells of about 72 metal atoms that a learned potential quenched and r²SCAN relaxed. r²SCAN found the structures, and the hybrids are single points there. DD-PBE0 has 1/ε∞ of exact exchange, and HISS is a double range-separated hybrid. Each site is an O that was chosen for having the largest share of its cell's highest filled level in r²SCAN. \"HSE06, relaxed\" is no single point, but has each structure converged again in HSE06. At each charge DFT relaxed starting structures about the site. Where a first round of those gave a form of the wanted sort, with an even number of electrons, a learned potential proposed more. The lowest form of that sort was taken, which needn't be the lowest in the cell. Where hops were searched, it then settled, step by step, into any lower minimum that it reaches with its charge kept, either over less than 0.2 eV or, if that minimum is no hop away, by a way no higher than its lowest hop. The film wasn't annealed about it. No atom comes or goes, and charge 0 is the perfect film. At +2 two O are bonded, as a peroxide. The first starts lay within about 3.5 Å of the chosen O, and were followed wherever they relaxed to. At +1 one hole is trapped, within 4.2 Å of the chosen O, and may lie on other atoms. A single hole counts as trapped if two atoms have at least 0.45 of its spin in r²SCAN, by Hirshfeld's moments. r²SCAN tends to spread a hole, and to distort the film too little about it. It may find none where a hybrid would, and the hybrids' single points may bind one too weakly. That, or a missed form, would make the correlation energy U too low. So a hole was also relaxed in HSE06 directly, with the metals pushed back from one O near the defect, and the spin set there. It began from r²SCAN's lowest minimum, or from the form with no hole, and r²SCAN's starts may include its result. In \"HSE06, relaxed\", levels and comparisons between sites take the lower of the two forms, unless that hole went over 4.2 Å away. Where it's over 0.1 eV the lower, those comparisons leave out the other methods' values that involve this charge, as a film's means always do. They leave out those values in every method where HSE06's hole didn't stay at the defect, and r²SCAN's lies over 0.2 eV above one that spread or went elsewhere. A formation energy has the Fermi level at the same method's conduction edge and has Kumagai and Oba's correction for a charge's images. A level (q/q′) is the Fermi level at which those charges' lowest forms tie. Unless they say otherwise, levels are counted from the same method's conduction edge in the perfect cell, with its atoms at rest, so a positive one is in the band. The valence edge is that cell's highest filled level, and a level under it means that the holes would rather be in the band. Two charges' forms may lie at different places, and what is calculated from both then includes the energy of that move. A site that has no such form, as one that traps nothing, has no value. At 30 sites of ten such defects in three compositions, r²SCAN's search was repeated with up to twice the starts and other random shakes. Of their 55 forms, 51 kept their energy within 0.05 eV. The other four differed by 0.3 to 0.5 eV (20 to 35% of r²SCAN's mean gap), two each way, so a search can miss a lower form. In cells four times as large, relaxed again in r²SCAN at the lower cutoff and with no new search, 55 formation energies moved by 0.13 eV, and 39 levels by 0.12 (root mean squares; both about 9% of that gap). Those of charged added O, of two holes and of two trapped electrons moved by up to 0.5. One lone hole spread further there. At the same structures, 16 r²SCAN levels differed in VASP by 0.04 eV, and 47 formation energies by 0.08 (root mean squares; 3 and 6% of that gap). From each method's conduction edge, 27 two-electron levels of added O, and of N, F or Cl in an O's place, lay on average 0.60 eV higher in r²SCAN than in the RPA with G₀W₀'s edge, and 0.42 higher in HSE06 (20 and 14% of G₀W₀'s gap). DD-PBE0's and HISS's differed from the RPA's by 2 and 4% of it (root mean squares). No energy or level of this defect in an amorphous film was compared with a measurement, so those and their trends with composition are unchecked. We found no sound measured energy of a peroxide of In, Ga or Zn. In crystals, the enthalpies of making Li₂O₂, SrO₂ and BaO₂ from their metals' oxides and O₂ were compared with measured ones, at 298 K and with r²SCAN's harmonic modes. HSE06's were too high by 0.29 eV for each added O (a root mean square; 49% of their size), which misses our bar of 0.2 eV, DD-PBE0's by 49%, HISS's by 41% and r²SCAN's by 27%. HSE06's changes between metals were off by 17% of the measured changes, within our bar of 50%. In crystalline β-Ga₂O₃ a spin resonance is put down to a hole that traps itself on one O, though that is disputed. r²SCAN's search found none there, which is a miss. HSE06's direct relaxation was added after that, and so doesn't count, but traps one, with its level 0.14 eV (3% of the gap) over the valence edge. HSE06's gap of amorphous InGaZnO₄ is 21% under measured ones, and DD-PBE0's and HISS's are 8 to 9% over."], "members": [{"member": "cell 1, site 165", "note": "Its defect led to a lower form of the cell.", "r²SCAN": 0.65, "HSE06": 1.45, "DD-PBE0": 1.97, "HISS": 1.92, "HSE06, relaxed": 1.47}, {"member": "cell 2, site 151", "r²SCAN": 0.27, "HSE06": 1.23, "DD-PBE0": 1.78, "HISS": 1.84, "HSE06, relaxed": 1.24}, {"member": "cell 3, site 175", "r²SCAN": 0.06, "HSE06": 0.93, "DD-PBE0": 1.45, "HISS": 1.4, "HSE06, relaxed": 0.93}, {"member": "cell 4, site 82", "r²SCAN": 0.18, "HSE06": 0.99, "DD-PBE0": 1.53, "HISS": 1.47, "HSE06, relaxed": 1.01}, {"member": "cell 5, site 80", "r²SCAN": 0.14, "HSE06": 0.96, "DD-PBE0": 1.47, "HISS": 1.36, "HSE06, relaxed": 1.03}, {"member": "cell 6, site 101", "r²SCAN": 0.03, "HSE06": 0.9, "DD-PBE0": 1.42, "HISS": 1.37, "HSE06, relaxed": 0.93}, {"member": "cell 7, site 107", "r²SCAN": 0.27, "HSE06": 1.11, "DD-PBE0": 1.64, "HISS": 1.59, "HSE06, relaxed": 1.15}, {"member": "cell 8, site 123", "r²SCAN": -0.02, "HSE06": 0.87, "DD-PBE0": 1.4, "HISS": 1.34, "HSE06, relaxed": 0.91}], "agreement": {"margin": 0.05, "all methods": {"on_each_member's_sign": {"agree": 6, "disagree": 0, "too_close_to_tell": 2}, "on_each_pair's_order": {"agree": 20, "disagree": 0, "too_close_to_tell": 8}}, "HSE06 against r²SCAN": {"on_each_member's_sign": {"agree": 6, "disagree": 0, "too_close_to_tell": 2}, "on_each_pair's_order": {"agree": 23, "disagree": 0, "too_close_to_tell": 5}, "mean_difference": 0.858, "mean_absolute_difference_as_percent_of_the_mean_size": 423.5, "mean_absolute_difference_in_changes_between_members_as_percent_of_their_mean_size": 25.9}, "DD-PBE0 against r²SCAN": {"on_each_member's_sign": {"agree": 6, "disagree": 0, "too_close_to_tell": 2}, "on_each_pair's_order": {"agree": 21, "disagree": 0, "too_close_to_tell": 7}, "mean_difference": 1.39, "mean_absolute_difference_as_percent_of_the_mean_size": 684.0, "mean_absolute_difference_in_changes_between_members_as_percent_of_their_mean_size": 29.3}, "HISS against r²SCAN": {"on_each_member's_sign": {"agree": 6, "disagree": 0, "too_close_to_tell": 2}, "on_each_pair's_order": {"agree": 21, "disagree": 0, "too_close_to_tell": 7}, "mean_difference": 1.34, "mean_absolute_difference_as_percent_of_the_mean_size": 661.1, "mean_absolute_difference_in_changes_between_members_as_percent_of_their_mean_size": 46.8}, "HSE06, relaxed against r²SCAN": {"on_each_member's_sign": {"agree": 6, "disagree": 0, "too_close_to_tell": 2}, "on_each_pair's_order": {"agree": 23, "disagree": 0, "too_close_to_tell": 5}, "mean_difference": 0.886, "mean_absolute_difference_as_percent_of_the_mean_size": 437.7, "mean_absolute_difference_in_changes_between_members_as_percent_of_their_mean_size": 25.2}}}, {"quantity": "the level (+2/+1) over the valence edge, in eV", "methods_and_checks": ["Plane-wave PAW DFT in our DFT code, in periodic amorphous cells of about 72 metal atoms that a learned potential quenched and r²SCAN relaxed. r²SCAN found the structures, and the hybrids are single points there. DD-PBE0 has 1/ε∞ of exact exchange, and HISS is a double range-separated hybrid. Each site is an O that was chosen for having the largest share of its cell's highest filled level in r²SCAN. \"HSE06, relaxed\" is no single point, but has each structure converged again in HSE06. At each charge DFT relaxed starting structures about the site. Where a first round of those gave a form of the wanted sort, with an even number of electrons, a learned potential proposed more. The lowest form of that sort was taken, which needn't be the lowest in the cell. Where hops were searched, it then settled, step by step, into any lower minimum that it reaches with its charge kept, either over less than 0.2 eV or, if that minimum is no hop away, by a way no higher than its lowest hop. The film wasn't annealed about it. No atom comes or goes, and charge 0 is the perfect film. At +2 two O are bonded, as a peroxide. The first starts lay within about 3.5 Å of the chosen O, and were followed wherever they relaxed to. At +1 one hole is trapped, within 4.2 Å of the chosen O, and may lie on other atoms. A single hole counts as trapped if two atoms have at least 0.45 of its spin in r²SCAN, by Hirshfeld's moments. r²SCAN tends to spread a hole, and to distort the film too little about it. It may find none where a hybrid would, and the hybrids' single points may bind one too weakly. That, or a missed form, would make the correlation energy U too low. So a hole was also relaxed in HSE06 directly, with the metals pushed back from one O near the defect, and the spin set there. It began from r²SCAN's lowest minimum, or from the form with no hole, and r²SCAN's starts may include its result. In \"HSE06, relaxed\", levels and comparisons between sites take the lower of the two forms, unless that hole went over 4.2 Å away. Where it's over 0.1 eV the lower, those comparisons leave out the other methods' values that involve this charge, as a film's means always do. They leave out those values in every method where HSE06's hole didn't stay at the defect, and r²SCAN's lies over 0.2 eV above one that spread or went elsewhere. A formation energy has the Fermi level at the same method's conduction edge and has Kumagai and Oba's correction for a charge's images. A level (q/q′) is the Fermi level at which those charges' lowest forms tie. Unless they say otherwise, levels are counted from the same method's conduction edge in the perfect cell, with its atoms at rest, so a positive one is in the band. The valence edge is that cell's highest filled level, and a level under it means that the holes would rather be in the band. Two charges' forms may lie at different places, and what is calculated from both then includes the energy of that move. A site that has no such form, as one that traps nothing, has no value. At 30 sites of ten such defects in three compositions, r²SCAN's search was repeated with up to twice the starts and other random shakes. Of their 55 forms, 51 kept their energy within 0.05 eV. The other four differed by 0.3 to 0.5 eV (20 to 35% of r²SCAN's mean gap), two each way, so a search can miss a lower form. In cells four times as large, relaxed again in r²SCAN at the lower cutoff and with no new search, 55 formation energies moved by 0.13 eV, and 39 levels by 0.12 (root mean squares; both about 9% of that gap). Those of charged added O, of two holes and of two trapped electrons moved by up to 0.5. One lone hole spread further there. At the same structures, 16 r²SCAN levels differed in VASP by 0.04 eV, and 47 formation energies by 0.08 (root mean squares; 3 and 6% of that gap). From each method's conduction edge, 27 two-electron levels of added O, and of N, F or Cl in an O's place, lay on average 0.60 eV higher in r²SCAN than in the RPA with G₀W₀'s edge, and 0.42 higher in HSE06 (20 and 14% of G₀W₀'s gap). DD-PBE0's and HISS's differed from the RPA's by 2 and 4% of it (root mean squares). No energy or level of this defect in an amorphous film was compared with a measurement, so those and their trends with composition are unchecked. We found no sound measured energy of a peroxide of In, Ga or Zn. In crystals, the enthalpies of making Li₂O₂, SrO₂ and BaO₂ from their metals' oxides and O₂ were compared with measured ones, at 298 K and with r²SCAN's harmonic modes. HSE06's were too high by 0.29 eV for each added O (a root mean square; 49% of their size), which misses our bar of 0.2 eV, DD-PBE0's by 49%, HISS's by 41% and r²SCAN's by 27%. HSE06's changes between metals were off by 17% of the measured changes, within our bar of 50%. In crystalline β-Ga₂O₃ a spin resonance is put down to a hole that traps itself on one O, though that is disputed. r²SCAN's search found none there, which is a miss. HSE06's direct relaxation was added after that, and so doesn't count, but traps one, with its level 0.14 eV (3% of the gap) over the valence edge. HSE06's gap of amorphous InGaZnO₄ is 21% under measured ones, and DD-PBE0's and HISS's are 8 to 9% over."], "members": [{"member": "cell 1, site 165", "note": "Its defect led to a lower form of the cell.", "r²SCAN": 0.83, "HSE06": 1.84, "DD-PBE0": 2.37, "HISS": 2.39, "HSE06, relaxed": 1.87}, {"member": "cell 2, site 151", "r²SCAN": 0.59, "HSE06": 1.85, "DD-PBE0": 2.43, "HISS": 2.64, "HSE06, relaxed": 1.82}, {"member": "cell 3, site 175", "r²SCAN": 0.12, "HSE06": 1.18, "DD-PBE0": 1.72, "HISS": 1.69, "HSE06, relaxed": 1.17}, {"member": "cell 4, site 82", "r²SCAN": 0.36, "HSE06": 1.25, "DD-PBE0": 1.78, "HISS": 1.64, "HSE06, relaxed": 1.26}, {"member": "cell 5, site 80", "r²SCAN": 0.14, "HSE06": 1.07, "DD-PBE0": 1.57, "HISS": 1.37, "HSE06, relaxed": 1.13}, {"member": "cell 6, site 101", "r²SCAN": 0.05, "HSE06": 1.03, "DD-PBE0": 1.53, "HISS": 1.38, "HSE06, relaxed": 1.05}, {"member": "cell 7, site 107", "r²SCAN": 0.42, "HSE06": 1.46, "DD-PBE0": 1.98, "HISS": 1.94, "HSE06, relaxed": 1.49}, {"member": "cell 8, site 123", "r²SCAN": -0.18, "HSE06": 0.91, "DD-PBE0": 1.45, "HISS": 1.45, "HSE06, relaxed": 0.96}], "agreement": {"margin": 0.05, "all methods": {"on_each_member's_sign": {"agree": 6, "disagree": 1, "too_close_to_tell": 1}, "on_each_pair's_order": {"agree": 22, "disagree": 3, "too_close_to_tell": 3}}, "HSE06 against r²SCAN": {"on_each_member's_sign": {"agree": 6, "disagree": 1, "too_close_to_tell": 1}, "on_each_pair's_order": {"agree": 25, "disagree": 0, "too_close_to_tell": 3}, "mean_difference": 1.03, "mean_absolute_difference_as_percent_of_the_mean_size": 307.1, "mean_absolute_difference_in_changes_between_members_as_percent_of_their_mean_size": 33.6}, "DD-PBE0 against r²SCAN": {"on_each_member's_sign": {"agree": 6, "disagree": 1, "too_close_to_tell": 1}, "on_each_pair's_order": {"agree": 25, "disagree": 1, "too_close_to_tell": 2}, "mean_difference": 1.56, "mean_absolute_difference_as_percent_of_the_mean_size": 464.7, "mean_absolute_difference_in_changes_between_members_as_percent_of_their_mean_size": 39.7}, "HISS against r²SCAN": {"on_each_member's_sign": {"agree": 6, "disagree": 1, "too_close_to_tell": 1}, "on_each_pair's_order": {"agree": 22, "disagree": 3, "too_close_to_tell": 3}, "mean_difference": 1.52, "mean_absolute_difference_as_percent_of_the_mean_size": 452.4, "mean_absolute_difference_in_changes_between_members_as_percent_of_their_mean_size": 75.8}, "HSE06, relaxed against r²SCAN": {"on_each_member's_sign": {"agree": 6, "disagree": 1, "too_close_to_tell": 1}, "on_each_pair's_order": {"agree": 26, "disagree": 0, "too_close_to_tell": 2}, "mean_difference": 1.05, "mean_absolute_difference_as_percent_of_the_mean_size": 313.0, "mean_absolute_difference_in_changes_between_members_as_percent_of_their_mean_size": 30.1}}}, {"quantity": "the level (+1/0) over the valence edge, in eV", "methods_and_checks": ["Plane-wave PAW DFT in our DFT code, in periodic amorphous cells of about 72 metal atoms that a learned potential quenched and r²SCAN relaxed. r²SCAN found the structures, and the hybrids are single points there. DD-PBE0 has 1/ε∞ of exact exchange, and HISS is a double range-separated hybrid. Each site is an O that was chosen for having the largest share of its cell's highest filled level in r²SCAN. \"HSE06, relaxed\" is no single point, but has each structure converged again in HSE06. At each charge DFT relaxed starting structures about the site. Where a first round of those gave a form of the wanted sort, with an even number of electrons, a learned potential proposed more. The lowest form of that sort was taken, which needn't be the lowest in the cell. Where hops were searched, it then settled, step by step, into any lower minimum that it reaches with its charge kept, either over less than 0.2 eV or, if that minimum is no hop away, by a way no higher than its lowest hop. The film wasn't annealed about it. No atom comes or goes, and charge 0 is the perfect film. At +2 two O are bonded, as a peroxide. The first starts lay within about 3.5 Å of the chosen O, and were followed wherever they relaxed to. At +1 one hole is trapped, within 4.2 Å of the chosen O, and may lie on other atoms. A single hole counts as trapped if two atoms have at least 0.45 of its spin in r²SCAN, by Hirshfeld's moments. r²SCAN tends to spread a hole, and to distort the film too little about it. It may find none where a hybrid would, and the hybrids' single points may bind one too weakly. That, or a missed form, would make the correlation energy U too low. So a hole was also relaxed in HSE06 directly, with the metals pushed back from one O near the defect, and the spin set there. It began from r²SCAN's lowest minimum, or from the form with no hole, and r²SCAN's starts may include its result. In \"HSE06, relaxed\", levels and comparisons between sites take the lower of the two forms, unless that hole went over 4.2 Å away. Where it's over 0.1 eV the lower, those comparisons leave out the other methods' values that involve this charge, as a film's means always do. They leave out those values in every method where HSE06's hole didn't stay at the defect, and r²SCAN's lies over 0.2 eV above one that spread or went elsewhere. A formation energy has the Fermi level at the same method's conduction edge and has Kumagai and Oba's correction for a charge's images. A level (q/q′) is the Fermi level at which those charges' lowest forms tie. Unless they say otherwise, levels are counted from the same method's conduction edge in the perfect cell, with its atoms at rest, so a positive one is in the band. The valence edge is that cell's highest filled level, and a level under it means that the holes would rather be in the band. Two charges' forms may lie at different places, and what is calculated from both then includes the energy of that move. A site that has no such form, as one that traps nothing, has no value. At 30 sites of ten such defects in three compositions, r²SCAN's search was repeated with up to twice the starts and other random shakes. Of their 55 forms, 51 kept their energy within 0.05 eV. The other four differed by 0.3 to 0.5 eV (20 to 35% of r²SCAN's mean gap), two each way, so a search can miss a lower form. In cells four times as large, relaxed again in r²SCAN at the lower cutoff and with no new search, 55 formation energies moved by 0.13 eV, and 39 levels by 0.12 (root mean squares; both about 9% of that gap). Those of charged added O, of two holes and of two trapped electrons moved by up to 0.5. One lone hole spread further there. At the same structures, 16 r²SCAN levels differed in VASP by 0.04 eV, and 47 formation energies by 0.08 (root mean squares; 3 and 6% of that gap). From each method's conduction edge, 27 two-electron levels of added O, and of N, F or Cl in an O's place, lay on average 0.60 eV higher in r²SCAN than in the RPA with G₀W₀'s edge, and 0.42 higher in HSE06 (20 and 14% of G₀W₀'s gap). DD-PBE0's and HISS's differed from the RPA's by 2 and 4% of it (root mean squares). No energy or level of this defect in an amorphous film was compared with a measurement, so those and their trends with composition are unchecked. We found no sound measured energy of a peroxide of In, Ga or Zn. In crystals, the enthalpies of making Li₂O₂, SrO₂ and BaO₂ from their metals' oxides and O₂ were compared with measured ones, at 298 K and with r²SCAN's harmonic modes. HSE06's were too high by 0.29 eV for each added O (a root mean square; 49% of their size), which misses our bar of 0.2 eV, DD-PBE0's by 49%, HISS's by 41% and r²SCAN's by 27%. HSE06's changes between metals were off by 17% of the measured changes, within our bar of 50%. In crystalline β-Ga₂O₃ a spin resonance is put down to a hole that traps itself on one O, though that is disputed. r²SCAN's search found none there, which is a miss. HSE06's direct relaxation was added after that, and so doesn't count, but traps one, with its level 0.14 eV (3% of the gap) over the valence edge. HSE06's gap of amorphous InGaZnO₄ is 21% under measured ones, and DD-PBE0's and HISS's are 8 to 9% over."], "members": [{"member": "cell 1, site 165", "note": "Its defect led to a lower form of the cell.", "r²SCAN": 0.46, "HSE06": 1.07, "DD-PBE0": 1.57, "HISS": 1.44, "HSE06, relaxed": 1.07}, {"member": "cell 2, site 151", "r²SCAN": -0.06, "HSE06": 0.61, "DD-PBE0": 1.12, "HISS": 1.04, "HSE06, relaxed": 0.66}, {"member": "cell 3, site 175", "r²SCAN": 0.0, "HSE06": 0.67, "DD-PBE0": 1.19, "HISS": 1.11, "HSE06, relaxed": 0.68}, {"member": "cell 4, site 82", "r²SCAN": -0.01, "HSE06": 0.73, "DD-PBE0": 1.28, "HISS": 1.29, "HSE06, relaxed": 0.75}, {"member": "cell 5, site 80", "r²SCAN": 0.14, "HSE06": 0.85, "DD-PBE0": 1.38, "HISS": 1.35, "HSE06, relaxed": 0.93}, {"member": "cell 6, site 101", "r²SCAN": 0.01, "HSE06": 0.76, "DD-PBE0": 1.32, "HISS": 1.36, "HSE06, relaxed": 0.8}, {"member": "cell 7, site 107", "r²SCAN": 0.11, "HSE06": 0.77, "DD-PBE0": 1.29, "HISS": 1.24, "HSE06, relaxed": 0.82}, {"member": "cell 8, site 123", "r²SCAN": 0.14, "HSE06": 0.83, "DD-PBE0": 1.35, "HISS": 1.23, "HSE06, relaxed": 0.86}], "agreement": {"margin": 0.05, "all methods": {"on_each_member's_sign": {"agree": 4, "disagree": 1, "too_close_to_tell": 3}, "on_each_pair's_order": {"agree": 15, "disagree": 3, "too_close_to_tell": 10}}, "HSE06 against r²SCAN": {"on_each_member's_sign": {"agree": 4, "disagree": 1, "too_close_to_tell": 3}, "on_each_pair's_order": {"agree": 19, "disagree": 0, "too_close_to_tell": 9}, "mean_difference": 0.688, "mean_absolute_difference_as_percent_of_the_mean_size": 591.4, "mean_absolute_difference_in_changes_between_members_as_percent_of_their_mean_size": 31.0}, "DD-PBE0 against r²SCAN": {"on_each_member's_sign": {"agree": 4, "disagree": 1, "too_close_to_tell": 3}, "on_each_pair's_order": {"agree": 18, "disagree": 0, "too_close_to_tell": 10}, "mean_difference": 1.21, "mean_absolute_difference_as_percent_of_the_mean_size": 1044.1, "mean_absolute_difference_in_changes_between_members_as_percent_of_their_mean_size": 43.8}, "HISS against r²SCAN": {"on_each_member's_sign": {"agree": 4, "disagree": 1, "too_close_to_tell": 3}, "on_each_pair's_order": {"agree": 16, "disagree": 3, "too_close_to_tell": 9}, "mean_difference": 1.16, "mean_absolute_difference_as_percent_of_the_mean_size": 996.8, "mean_absolute_difference_in_changes_between_members_as_percent_of_their_mean_size": 81.3}, "HSE06, relaxed against r²SCAN": {"on_each_member's_sign": {"agree": 4, "disagree": 1, "too_close_to_tell": 3}, "on_each_pair's_order": {"agree": 19, "disagree": 0, "too_close_to_tell": 9}, "mean_difference": 0.723, "mean_absolute_difference_as_percent_of_the_mean_size": 621.5, "mean_absolute_difference_in_changes_between_members_as_percent_of_their_mean_size": 39.9}}}, {"quantity": "the correlation energy U, which is the second electron's level less the first's, in eV", "methods_and_checks": ["Plane-wave PAW DFT in our DFT code, in periodic amorphous cells of about 72 metal atoms that a learned potential quenched and r²SCAN relaxed. r²SCAN found the structures, and the hybrids are single points there. DD-PBE0 has 1/ε∞ of exact exchange, and HISS is a double range-separated hybrid. Each site is an O that was chosen for having the largest share of its cell's highest filled level in r²SCAN. \"HSE06, relaxed\" is no single point, but has each structure converged again in HSE06. At each charge DFT relaxed starting structures about the site. Where a first round of those gave a form of the wanted sort, with an even number of electrons, a learned potential proposed more. The lowest form of that sort was taken, which needn't be the lowest in the cell. Where hops were searched, it then settled, step by step, into any lower minimum that it reaches with its charge kept, either over less than 0.2 eV or, if that minimum is no hop away, by a way no higher than its lowest hop. The film wasn't annealed about it. No atom comes or goes, and charge 0 is the perfect film. At +2 two O are bonded, as a peroxide. The first starts lay within about 3.5 Å of the chosen O, and were followed wherever they relaxed to. At +1 one hole is trapped, within 4.2 Å of the chosen O, and may lie on other atoms. A single hole counts as trapped if two atoms have at least 0.45 of its spin in r²SCAN, by Hirshfeld's moments. r²SCAN tends to spread a hole, and to distort the film too little about it. It may find none where a hybrid would, and the hybrids' single points may bind one too weakly. That, or a missed form, would make the correlation energy U too low. So a hole was also relaxed in HSE06 directly, with the metals pushed back from one O near the defect, and the spin set there. It began from r²SCAN's lowest minimum, or from the form with no hole, and r²SCAN's starts may include its result. In \"HSE06, relaxed\", levels and comparisons between sites take the lower of the two forms, unless that hole went over 4.2 Å away. Where it's over 0.1 eV the lower, those comparisons leave out the other methods' values that involve this charge, as a film's means always do. They leave out those values in every method where HSE06's hole didn't stay at the defect, and r²SCAN's lies over 0.2 eV above one that spread or went elsewhere. A formation energy has the Fermi level at the same method's conduction edge and has Kumagai and Oba's correction for a charge's images. A level (q/q′) is the Fermi level at which those charges' lowest forms tie. Unless they say otherwise, levels are counted from the same method's conduction edge in the perfect cell, with its atoms at rest, so a positive one is in the band. The valence edge is that cell's highest filled level, and a level under it means that the holes would rather be in the band. Two charges' forms may lie at different places, and what is calculated from both then includes the energy of that move. A site that has no such form, as one that traps nothing, has no value. At 30 sites of ten such defects in three compositions, r²SCAN's search was repeated with up to twice the starts and other random shakes. Of their 55 forms, 51 kept their energy within 0.05 eV. The other four differed by 0.3 to 0.5 eV (20 to 35% of r²SCAN's mean gap), two each way, so a search can miss a lower form. In cells four times as large, relaxed again in r²SCAN at the lower cutoff and with no new search, 55 formation energies moved by 0.13 eV, and 39 levels by 0.12 (root mean squares; both about 9% of that gap). Those of charged added O, of two holes and of two trapped electrons moved by up to 0.5. One lone hole spread further there. At the same structures, 16 r²SCAN levels differed in VASP by 0.04 eV, and 47 formation energies by 0.08 (root mean squares; 3 and 6% of that gap). From each method's conduction edge, 27 two-electron levels of added O, and of N, F or Cl in an O's place, lay on average 0.60 eV higher in r²SCAN than in the RPA with G₀W₀'s edge, and 0.42 higher in HSE06 (20 and 14% of G₀W₀'s gap). DD-PBE0's and HISS's differed from the RPA's by 2 and 4% of it (root mean squares). No energy or level of this defect in an amorphous film was compared with a measurement, so those and their trends with composition are unchecked. We found no sound measured energy of a peroxide of In, Ga or Zn. In crystals, the enthalpies of making Li₂O₂, SrO₂ and BaO₂ from their metals' oxides and O₂ were compared with measured ones, at 298 K and with r²SCAN's harmonic modes. HSE06's were too high by 0.29 eV for each added O (a root mean square; 49% of their size), which misses our bar of 0.2 eV, DD-PBE0's by 49%, HISS's by 41% and r²SCAN's by 27%. HSE06's changes between metals were off by 17% of the measured changes, within our bar of 50%. In crystalline β-Ga₂O₃ a spin resonance is put down to a hole that traps itself on one O, though that is disputed. r²SCAN's search found none there, which is a miss. HSE06's direct relaxation was added after that, and so doesn't count, but traps one, with its level 0.14 eV (3% of the gap) over the valence edge. HSE06's gap of amorphous InGaZnO₄ is 21% under measured ones, and DD-PBE0's and HISS's are 8 to 9% over."], "members": [{"member": "cell 1, site 165", "note": "Its defect led to a lower form of the cell.", "r²SCAN": -0.36, "HSE06": -0.77, "DD-PBE0": -0.8, "HISS": -0.95, "HSE06, relaxed": -0.8}, {"member": "cell 2, site 151", "r²SCAN": -0.65, "HSE06": -1.25, "DD-PBE0": -1.31, "HISS": -1.6, "HSE06, relaxed": -1.16}, {"member": "cell 3, site 175", "r²SCAN": -0.13, "HSE06": -0.51, "DD-PBE0": -0.53, "HISS": -0.57, "HSE06, relaxed": -0.5}, {"member": "cell 4, site 82", "r²SCAN": -0.37, "HSE06": -0.52, "DD-PBE0": -0.5, "HISS": -0.35, "HSE06, relaxed": -0.52}, {"member": "cell 5, site 80", "r²SCAN": 0.0, "HSE06": -0.22, "DD-PBE0": -0.19, "HISS": -0.02, "HSE06, relaxed": -0.2}, {"member": "cell 6, site 101", "r²SCAN": -0.03, "HSE06": -0.27, "DD-PBE0": -0.21, "HISS": -0.02, "HSE06, relaxed": -0.24}, {"member": "cell 7, site 107", "r²SCAN": -0.31, "HSE06": -0.7, "DD-PBE0": -0.69, "HISS": -0.71, "HSE06, relaxed": -0.67}, {"member": "cell 8, site 123", "r²SCAN": 0.32, "HSE06": -0.08, "DD-PBE0": -0.1, "HISS": -0.21, "HSE06, relaxed": -0.1}], "agreement": {"margin": 0.05, "all methods": {"on_each_member's_sign": {"agree": 5, "disagree": 1, "too_close_to_tell": 2}, "on_each_pair's_order": {"agree": 21, "disagree": 4, "too_close_to_tell": 3}}, "HSE06 against r²SCAN": {"on_each_member's_sign": {"agree": 5, "disagree": 1, "too_close_to_tell": 2}, "on_each_pair's_order": {"agree": 23, "disagree": 1, "too_close_to_tell": 4}, "mean_difference": -0.349, "mean_absolute_difference_as_percent_of_the_mean_size": 128.6, "mean_absolute_difference_in_changes_between_members_as_percent_of_their_mean_size": 46.8}, "DD-PBE0 against r²SCAN": {"on_each_member's_sign": {"agree": 5, "disagree": 1, "too_close_to_tell": 2}, "on_each_pair's_order": {"agree": 23, "disagree": 1, "too_close_to_tell": 4}, "mean_difference": -0.35, "mean_absolute_difference_as_percent_of_the_mean_size": 129.0, "mean_absolute_difference_in_changes_between_members_as_percent_of_their_mean_size": 58.3}, "HISS against r²SCAN": {"on_each_member's_sign": {"agree": 5, "disagree": 1, "too_close_to_tell": 2}, "on_each_pair's_order": {"agree": 21, "disagree": 4, "too_close_to_tell": 3}, "mean_difference": -0.362, "mean_absolute_difference_as_percent_of_the_mean_size": 136.4, "mean_absolute_difference_in_changes_between_members_as_percent_of_their_mean_size": 115.8}, "HSE06, relaxed against r²SCAN": {"on_each_member's_sign": {"agree": 5, "disagree": 1, "too_close_to_tell": 2}, "on_each_pair's_order": {"agree": 23, "disagree": 1, "too_close_to_tell": 4}, "mean_difference": -0.333, "mean_absolute_difference_as_percent_of_the_mean_size": 122.6, "mean_absolute_difference_in_changes_between_members_as_percent_of_their_mean_size": 44.4}}}, {"quantity": "the formation energy at charge +2, in eV", "methods_and_checks": ["Plane-wave PAW DFT in our DFT code, in periodic amorphous cells of about 72 metal atoms that a learned potential quenched and r²SCAN relaxed. r²SCAN found the structures, and the hybrids are single points there. DD-PBE0 has 1/ε∞ of exact exchange, and HISS is a double range-separated hybrid. Each site is an O that was chosen for having the largest share of its cell's highest filled level in r²SCAN. \"HSE06, relaxed\" is no single point, but has each structure converged again in HSE06. At each charge DFT relaxed starting structures about the site. Where a first round of those gave a form of the wanted sort, with an even number of electrons, a learned potential proposed more. The lowest form of that sort was taken, which needn't be the lowest in the cell. Where hops were searched, it then settled, step by step, into any lower minimum that it reaches with its charge kept, either over less than 0.2 eV or, if that minimum is no hop away, by a way no higher than its lowest hop. The film wasn't annealed about it. No atom comes or goes, and charge 0 is the perfect film. At +2 two O are bonded, as a peroxide. The first starts lay within about 3.5 Å of the chosen O, and were followed wherever they relaxed to. At +1 one hole is trapped, within 4.2 Å of the chosen O, and may lie on other atoms. A single hole counts as trapped if two atoms have at least 0.45 of its spin in r²SCAN, by Hirshfeld's moments. r²SCAN tends to spread a hole, and to distort the film too little about it. It may find none where a hybrid would, and the hybrids' single points may bind one too weakly. That, or a missed form, would make the correlation energy U too low. So a hole was also relaxed in HSE06 directly, with the metals pushed back from one O near the defect, and the spin set there. It began from r²SCAN's lowest minimum, or from the form with no hole, and r²SCAN's starts may include its result. In \"HSE06, relaxed\", levels and comparisons between sites take the lower of the two forms, unless that hole went over 4.2 Å away. Where it's over 0.1 eV the lower, those comparisons leave out the other methods' values that involve this charge, as a film's means always do. They leave out those values in every method where HSE06's hole didn't stay at the defect, and r²SCAN's lies over 0.2 eV above one that spread or went elsewhere. A formation energy has the Fermi level at the same method's conduction edge and has Kumagai and Oba's correction for a charge's images. A level (q/q′) is the Fermi level at which those charges' lowest forms tie. Unless they say otherwise, levels are counted from the same method's conduction edge in the perfect cell, with its atoms at rest, so a positive one is in the band. The valence edge is that cell's highest filled level, and a level under it means that the holes would rather be in the band. Two charges' forms may lie at different places, and what is calculated from both then includes the energy of that move. A site that has no such form, as one that traps nothing, has no value. At 30 sites of ten such defects in three compositions, r²SCAN's search was repeated with up to twice the starts and other random shakes. Of their 55 forms, 51 kept their energy within 0.05 eV. The other four differed by 0.3 to 0.5 eV (20 to 35% of r²SCAN's mean gap), two each way, so a search can miss a lower form. In cells four times as large, relaxed again in r²SCAN at the lower cutoff and with no new search, 55 formation energies moved by 0.13 eV, and 39 levels by 0.12 (root mean squares; both about 9% of that gap). Those of charged added O, of two holes and of two trapped electrons moved by up to 0.5. One lone hole spread further there. At the same structures, 16 r²SCAN levels differed in VASP by 0.04 eV, and 47 formation energies by 0.08 (root mean squares; 3 and 6% of that gap). From each method's conduction edge, 27 two-electron levels of added O, and of N, F or Cl in an O's place, lay on average 0.60 eV higher in r²SCAN than in the RPA with G₀W₀'s edge, and 0.42 higher in HSE06 (20 and 14% of G₀W₀'s gap). DD-PBE0's and HISS's differed from the RPA's by 2 and 4% of it (root mean squares). No energy or level of this defect in an amorphous film was compared with a measurement, so those and their trends with composition are unchecked. We found no sound measured energy of a peroxide of In, Ga or Zn. In crystals, the enthalpies of making Li₂O₂, SrO₂ and BaO₂ from their metals' oxides and O₂ were compared with measured ones, at 298 K and with r²SCAN's harmonic modes. HSE06's were too high by 0.29 eV for each added O (a root mean square; 49% of their size), which misses our bar of 0.2 eV, DD-PBE0's by 49%, HISS's by 41% and r²SCAN's by 27%. HSE06's changes between metals were off by 17% of the measured changes, within our bar of 50%. In crystalline β-Ga₂O₃ a spin resonance is put down to a hole that traps itself on one O, though that is disputed. r²SCAN's search found none there, which is a miss. HSE06's direct relaxation was added after that, and so doesn't count, but traps one, with its level 0.14 eV (3% of the gap) over the valence edge. HSE06's gap of amorphous InGaZnO₄ is 21% under measured ones, and DD-PBE0's and HISS's are 8 to 9% over."], "members": [{"member": "cell 1, site 165", "note": "Its defect led to a lower form of the cell.", "r²SCAN": 1.91, "HSE06": 2.29, "DD-PBE0": 3.12, "HISS": 3.28, "HSE06, relaxed": 2.37}, {"member": "cell 2, site 151", "r²SCAN": 2.6, "HSE06": 2.71, "DD-PBE0": 3.5, "HISS": 3.4, "HSE06, relaxed": 2.82}, {"member": "cell 3, site 175", "r²SCAN": 3.37, "HSE06": 3.75, "DD-PBE0": 4.59, "HISS": 4.78, "HSE06, relaxed": 3.82}, {"member": "cell 4, site 82", "r²SCAN": 2.48, "HSE06": 3.02, "DD-PBE0": 3.84, "HISS": 4.07, "HSE06, relaxed": 3.08}, {"member": "cell 5, site 80", "r²SCAN": 2.79, "HSE06": 3.18, "DD-PBE0": 4.03, "HISS": 4.29, "HSE06, relaxed": 3.23}, {"member": "cell 6, site 101", "r²SCAN": 3.54, "HSE06": 3.88, "DD-PBE0": 4.71, "HISS": 4.83, "HSE06, relaxed": 3.96}, {"member": "cell 7, site 107", "r²SCAN": 2.95, "HSE06": 3.32, "DD-PBE0": 4.14, "HISS": 4.26, "HSE06, relaxed": 3.34}, {"member": "cell 8, site 123", "r²SCAN": 3.0, "HSE06": 3.37, "DD-PBE0": 4.21, "HISS": 4.45, "HSE06, relaxed": 3.43}], "agreement": {"margin": 0.05, "all methods": {"on_each_member's_sign": {"agree": 8, "disagree": 0}, "on_each_pair's_order": {"agree": 24, "disagree": 1, "too_close_to_tell": 3}}, "HSE06 against r²SCAN": {"on_each_member's_sign": {"agree": 8, "disagree": 0}, "on_each_pair's_order": {"agree": 26, "disagree": 1, "too_close_to_tell": 1}, "mean_difference": 0.36, "mean_absolute_difference_as_percent_of_the_mean_size": 12.7, "mean_absolute_difference_in_changes_between_members_as_percent_of_their_mean_size": 19.2}, "DD-PBE0 against r²SCAN": {"on_each_member's_sign": {"agree": 8, "disagree": 0}, "on_each_pair's_order": {"agree": 26, "disagree": 1, "too_close_to_tell": 1}, "mean_difference": 1.19, "mean_absolute_difference_as_percent_of_the_mean_size": 42.0, "mean_absolute_difference_in_changes_between_members_as_percent_of_their_mean_size": 21.3}, "HISS against r²SCAN": {"on_each_member's_sign": {"agree": 8, "disagree": 0}, "on_each_pair's_order": {"agree": 24, "disagree": 1, "too_close_to_tell": 3}, "mean_difference": 1.34, "mean_absolute_difference_as_percent_of_the_mean_size": 47.3, "mean_absolute_difference_in_changes_between_members_as_percent_of_their_mean_size": 40.9}, "HSE06, relaxed against r²SCAN": {"on_each_member's_sign": {"agree": 8, "disagree": 0}, "on_each_pair's_order": {"agree": 26, "disagree": 1, "too_close_to_tell": 1}, "mean_difference": 0.426, "mean_absolute_difference_as_percent_of_the_mean_size": 15.1, "mean_absolute_difference_in_changes_between_members_as_percent_of_their_mean_size": 18.1}}}, {"quantity": "the formation energy at charge +1, in eV", "methods_and_checks": ["Plane-wave PAW DFT in our DFT code, in periodic amorphous cells of about 72 metal atoms that a learned potential quenched and r²SCAN relaxed. r²SCAN found the structures, and the hybrids are single points there. DD-PBE0 has 1/ε∞ of exact exchange, and HISS is a double range-separated hybrid. Each site is an O that was chosen for having the largest share of its cell's highest filled level in r²SCAN. \"HSE06, relaxed\" is no single point, but has each structure converged again in HSE06. At each charge DFT relaxed starting structures about the site. Where a first round of those gave a form of the wanted sort, with an even number of electrons, a learned potential proposed more. The lowest form of that sort was taken, which needn't be the lowest in the cell. Where hops were searched, it then settled, step by step, into any lower minimum that it reaches with its charge kept, either over less than 0.2 eV or, if that minimum is no hop away, by a way no higher than its lowest hop. The film wasn't annealed about it. No atom comes or goes, and charge 0 is the perfect film. At +2 two O are bonded, as a peroxide. The first starts lay within about 3.5 Å of the chosen O, and were followed wherever they relaxed to. At +1 one hole is trapped, within 4.2 Å of the chosen O, and may lie on other atoms. A single hole counts as trapped if two atoms have at least 0.45 of its spin in r²SCAN, by Hirshfeld's moments. r²SCAN tends to spread a hole, and to distort the film too little about it. It may find none where a hybrid would, and the hybrids' single points may bind one too weakly. That, or a missed form, would make the correlation energy U too low. So a hole was also relaxed in HSE06 directly, with the metals pushed back from one O near the defect, and the spin set there. It began from r²SCAN's lowest minimum, or from the form with no hole, and r²SCAN's starts may include its result. In \"HSE06, relaxed\", levels and comparisons between sites take the lower of the two forms, unless that hole went over 4.2 Å away. Where it's over 0.1 eV the lower, those comparisons leave out the other methods' values that involve this charge, as a film's means always do. They leave out those values in every method where HSE06's hole didn't stay at the defect, and r²SCAN's lies over 0.2 eV above one that spread or went elsewhere. A formation energy has the Fermi level at the same method's conduction edge and has Kumagai and Oba's correction for a charge's images. A level (q/q′) is the Fermi level at which those charges' lowest forms tie. Unless they say otherwise, levels are counted from the same method's conduction edge in the perfect cell, with its atoms at rest, so a positive one is in the band. The valence edge is that cell's highest filled level, and a level under it means that the holes would rather be in the band. Two charges' forms may lie at different places, and what is calculated from both then includes the energy of that move. A site that has no such form, as one that traps nothing, has no value. At 30 sites of ten such defects in three compositions, r²SCAN's search was repeated with up to twice the starts and other random shakes. Of their 55 forms, 51 kept their energy within 0.05 eV. The other four differed by 0.3 to 0.5 eV (20 to 35% of r²SCAN's mean gap), two each way, so a search can miss a lower form. In cells four times as large, relaxed again in r²SCAN at the lower cutoff and with no new search, 55 formation energies moved by 0.13 eV, and 39 levels by 0.12 (root mean squares; both about 9% of that gap). Those of charged added O, of two holes and of two trapped electrons moved by up to 0.5. One lone hole spread further there. At the same structures, 16 r²SCAN levels differed in VASP by 0.04 eV, and 47 formation energies by 0.08 (root mean squares; 3 and 6% of that gap). From each method's conduction edge, 27 two-electron levels of added O, and of N, F or Cl in an O's place, lay on average 0.60 eV higher in r²SCAN than in the RPA with G₀W₀'s edge, and 0.42 higher in HSE06 (20 and 14% of G₀W₀'s gap). DD-PBE0's and HISS's differed from the RPA's by 2 and 4% of it (root mean squares). No energy or level of this defect in an amorphous film was compared with a measurement, so those and their trends with composition are unchecked. We found no sound measured energy of a peroxide of In, Ga or Zn. In crystals, the enthalpies of making Li₂O₂, SrO₂ and BaO₂ from their metals' oxides and O₂ were compared with measured ones, at 298 K and with r²SCAN's harmonic modes. HSE06's were too high by 0.29 eV for each added O (a root mean square; 49% of their size), which misses our bar of 0.2 eV, DD-PBE0's by 49%, HISS's by 41% and r²SCAN's by 27%. HSE06's changes between metals were off by 17% of the measured changes, within our bar of 50%. In crystalline β-Ga₂O₃ a spin resonance is put down to a hole that traps itself on one O, though that is disputed. r²SCAN's search found none there, which is a miss. HSE06's direct relaxation was added after that, and so doesn't count, but traps one, with its level 0.14 eV (3% of the gap) over the valence edge. HSE06's gap of amorphous InGaZnO₄ is 21% under measured ones, and DD-PBE0's and HISS's are 8 to 9% over."], "members": [{"member": "cell 1, site 165", "note": "Its defect led to a lower form of the cell.", "r²SCAN": 1.14, "HSE06": 1.53, "DD-PBE0": 1.96, "HISS": 2.11, "HSE06, relaxed": 1.58}, {"member": "cell 2, site 151", "r²SCAN": 1.63, "HSE06": 1.98, "DD-PBE0": 2.4, "HISS": 2.5, "HSE06, relaxed": 1.99}, {"member": "cell 3, site 175", "r²SCAN": 1.75, "HSE06": 2.13, "DD-PBE0": 2.56, "HISS": 2.68, "HSE06, relaxed": 2.16}, {"member": "cell 4, site 82", "r²SCAN": 1.43, "HSE06": 1.77, "DD-PBE0": 2.17, "HISS": 2.21, "HSE06, relaxed": 1.8}, {"member": "cell 5, site 80", "r²SCAN": 1.4, "HSE06": 1.7, "DD-PBE0": 2.11, "HISS": 2.16, "HSE06, relaxed": 1.71}, {"member": "cell 6, site 101", "r²SCAN": 1.79, "HSE06": 2.07, "DD-PBE0": 2.46, "HISS": 2.42, "HSE06, relaxed": 2.1}, {"member": "cell 7, site 107", "r²SCAN": 1.63, "HSE06": 2.01, "DD-PBE0": 2.42, "HISS": 2.48, "HSE06, relaxed": 2.01}, {"member": "cell 8, site 123", "r²SCAN": 1.34, "HSE06": 1.73, "DD-PBE0": 2.16, "HISS": 2.33, "HSE06, relaxed": 1.77}], "agreement": {"margin": 0.05, "all methods": {"on_each_member's_sign": {"agree": 8, "disagree": 0}, "on_each_pair's_order": {"agree": 20, "disagree": 4, "too_close_to_tell": 4}}, "HSE06 against r²SCAN": {"on_each_member's_sign": {"agree": 8, "disagree": 0}, "on_each_pair's_order": {"agree": 23, "disagree": 0, "too_close_to_tell": 5}, "mean_difference": 0.351, "mean_absolute_difference_as_percent_of_the_mean_size": 23.2, "mean_absolute_difference_in_changes_between_members_as_percent_of_their_mean_size": 18.3}, "DD-PBE0 against r²SCAN": {"on_each_member's_sign": {"agree": 8, "disagree": 0}, "on_each_pair's_order": {"agree": 22, "disagree": 0, "too_close_to_tell": 6}, "mean_difference": 0.766, "mean_absolute_difference_as_percent_of_the_mean_size": 50.6, "mean_absolute_difference_in_changes_between_members_as_percent_of_their_mean_size": 24.4}, "HISS against r²SCAN": {"on_each_member's_sign": {"agree": 8, "disagree": 0}, "on_each_pair's_order": {"agree": 20, "disagree": 4, "too_close_to_tell": 4}, "mean_difference": 0.848, "mean_absolute_difference_as_percent_of_the_mean_size": 56.0, "mean_absolute_difference_in_changes_between_members_as_percent_of_their_mean_size": 53.9}, "HSE06, relaxed against r²SCAN": {"on_each_member's_sign": {"agree": 8, "disagree": 0}, "on_each_pair's_order": {"agree": 23, "disagree": 1, "too_close_to_tell": 4}, "mean_difference": 0.376, "mean_absolute_difference_as_percent_of_the_mean_size": 24.9, "mean_absolute_difference_in_changes_between_members_as_percent_of_their_mean_size": 22.3}}}]}